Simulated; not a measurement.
{"formula": "Nb2Se8Br", "space_group": "I422", "property": "band gap", "method": {"name": "HSE06, without phonons or spin–orbit coupling", "program": "dft", "known_error": "In our tests HSE06 closed several narrow gaps, of up to 0.3 eV, and an optical one of 0.75 eV. A zero can also be false where the real crystal has a lower symmetry."}, "notes": ["The calculation keeps the crystal's symmetry, so it could miss a gap that needs orbitals or charges to order, or atoms to pair."], "caution": "The crystal's structure or ground state is in some doubt; see the notes after the results.", "values": {"band_gap_eV": 0.0}, "structure": {"cell": {"a": 9.375, "c": 12.856}, "sites": [["Nb", "4c", 0, 0.5, 0], ["Nb", "4d", 0, 0.5, 0.25], ["Se", "16k", 0.0416, 0.2798, 0.3695], ["Se", "16k", 0.1211, 0.3074, 0.8806], ["Br", "4e", 0, 0, 0.1482]], "relaxed_in": "r²SCAN+rVV10", "starting_structure": "a guess, made by putting other elements into another crystal's structure, and relaxing or resizing it with learned potentials"}, "ground_state": {"method": "r²SCAN+rVV10", "program": "dft", "energy_above_hull_meV_per_atom": 0, "band_gap_eV": 0.0, "magnetic_order": "none"}, "notes_on_the_results": {"notes": ["The valence and conduction bands overlap, by at least 0.03 eV.", "The remaining notes are on the crystal's structure and ground state.", "The ground state's bands, in r²SCAN+rVV10, touch or overlap only slightly, and that functional can close a real gap."]}, "run_times": {"this_property": ["HSE06 single point with band energies (22 atoms, 3×3×3 k-mesh, bands at 11 k-points): 1.9 min on 32 vCPUs (Intel Xeon).", "HSE06 single point (22 atoms, 3×3×3 k-mesh): 69 s on 16 vCPUs (Intel Xeon).", "Together these used 79 vCPU-minutes."]}}